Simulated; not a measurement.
{"formula": "K3Ge(OH)S3·H2O", "space_group": "P-1", "property": "point defect", "of": {"defect": "Co on Ge's site"}, "method": {"name": "DD-RSH-CAM supercell at one k-point, with the atoms held where r²SCAN left them after a search in PBEsol, and corrected for its size", "program": "VASP 6.6.1, with our DFT code for the band gap and the permittivities, and pydefect 0.10.1 for the correction", "known_error": "Only four levels of V to Ni in semiconductors were checked, which were 0.5 eV from measured ones on average and up to 1.2."}, "notes": ["Charges from +3 to −3 were calculated, in a supercell of 72 atoms whose images lie 11.6 Å apart. There, at one mean-value k-point, away from Γ, VASP relaxed 39 defect structures with PBEsol, and then, with r²SCAN, the best at each charge that the defect held. A relaxation stops, often at its first step in the second functional, once it is predicted to gain under 4 meV more in the first or 8 meV in the second, and that gain is counted. One that runs out of steps may have up to 50 meV left. The size correction (after Kumagai and Oba) uses a static permittivity of 6.3 to 11.6 by axis.", "Where Co has a partly filled d or f shell, its levels are less sure, since its structures and spins come from semilocal functionals, and a hybrid too can misplace such a shell.", "Only the nearest neighbours are listed, so longer bonds may be left out.", "In our tests on nine oxides of Zn, Cd or main-group metals, DD-RSH-CAM's gap was always wider than the measured one, by 0.7 eV on average. So this gap may be too wide, and levels may lie nearer one edge or both than is given.", "The remaining notes are on the crystal's structure and ground state.", "The gap in r²SCAN is typically 20 to 30% too narrow, by our tests."], "caution": "Some of these results are doubtful; see the notes after them.", "structure": {"cell": {"a": 6.683, "b": 7.471, "c": 10.013, "alpha": 87.54, "beta": 82.14, "gamma": 69.63}, "sites": [["K", "2i", 0.1111, 0.3785, 0.2272], ["K", "2i", 0.2524, 0.7367, 0.4432], ["K", "2i", 0.2597, 0.8573, 0.0594], ["Ge", "2i", 0.3062, 0.1111, 0.7253], ["O", "2i", 0.3997, 0.0032, 0.2915], ["O", "2i", 0.4577, 0.5071, 0.2101], ["H", "2i", 0.3556, 0.0796, 0.3751], ["H", "2i", 0.4365, 0.4328, 0.8279], ["H", "2i", 0.4462, 0.6199, 0.7652], ["S", "2i", 0.1645, 0.8863, 0.7432], ["S", "2i", 0.2293, 0.2967, 0.5506], ["S", "2i", 0.2292, 0.271, 0.9148]], "relaxed_in": "r²SCAN", "starting_structure": "a calculated one from the Materials Project"}, "values": {"host_band_gap_eV": 5.85, "stable_charges": [0, -1, -2], "further_charges_may_be_stable": true, "transition_levels": [{"charges": "0/-1", "above_valence_band_eV": 1.54, "below_conduction_band_eV": 4.31}, {"charges": "-1/-2", "above_valence_band_eV": 3.11, "below_conduction_band_eV": 2.74}]}, "ground_state": {"method": "r²SCAN", "program": "our DFT code", "energy_above_hull_meV_per_atom": 0, "magnetic_order": "none"}, "notes_on_the_results": {"notes": ["VASP then ran DD-RSH-CAM on seven of the defect's structures and on the perfect cell, with the atoms held. Those are the states that were stable in r²SCAN or might become so, with any other spin that lay lowest in PBEsol but that neither of the two could hold, and the hybrid hasn't tested any other charge. The valence-band top is the perfect cell's highest level, moved by r²SCAN's step from its k-point to the true top, and the gap of 5.9 eV is DD-RSH-CAM's by our DFT code. DD-RSH-CAM's share of exact exchange falls from 100% at short range to 33% at long range, which is the inverse of the crystal's electronic permittivity, and is half way between at 0.4 Å.", "As the Fermi level rises through the gap, the defect's charge goes from 0 to −1, then −2. (0/−1) lies 1.54 eV above the valence-band top and 4.31 eV below the conduction-band bottom. (−1/−2) lies 3.11 eV above the valence-band top and 2.74 eV below the conduction-band bottom. No positive state was found to be stable in the gap.", "Counting from the valence-band top, the study from r²SCAN's energies, in HSE06's gap of 4.3 eV, has (+1/0) at 0.68 eV; (0/−1) at 1.81 eV; (−1/−2) at 3.13 eV. That puts (+1/0) 3.60 eV, (0/−1) 2.46 eV and (−1/−2) 1.15 eV below HSE06's conduction-band bottom.", "At a charge of −1, with four unpaired electrons and 87% of the atoms' spin on one Co, it has 1 O at 1.92 Å and 3 S at 2.25 Å, where Ge had 1 O at 1.84 Å and 3 S at 2.19 Å. At a charge of 0, with five unpaired electrons and 71% of the atoms' spin on one Co, it has 1 O at 1.89 Å and 3 S at 2.18 Å, where Ge had 1 O at 1.84 Å and 3 S at 2.19 Å. At a charge of −2, with three unpaired electrons and 97% of the atoms' spin on one Co, it has 1 O at 1.98 Å, 3 S at 2.32 Å and 1 H at 2.39 Å, where Ge had 1 O at 1.84 Å, 3 S at 2.19 Å and 1 H at 2.33 Å.", "In DD-RSH-CAM some of the charge is in a band at a charge of +2, so that state is left out.", "At a charge of +3 the run of a structure that isn't among the stable ones in r²SCAN didn't finish soundly, and is left out.", "At a charge of 0, DD-RSH-CAM leaves a force of 1.5 eV/Å, net of any in the perfect cell, on an atom, so that state might gain up to some tenths of an eV by relaxing.", "These further numbers aren't settled. A state at a charge of +2 isn't counted, since some of the charge is in a band. If it is counted, then by DD-RSH-CAM's own states, at +2, +1, 0, −1, −2 and −3, (+2/0) lies 0.42 eV above the valence-band top. The energy of so spread a hole depends on the cell. At its one k-point, the perfect crystal's highest filled level lies 0.05 eV below the valence-band top, and the hole gains up to 0.52 eV by exchange with itself."]}, "run_times": {"this_property": ["Our DFT code, r²SCAN DFPT permittivity and Born charges with their ground state (24 atoms, 24 k-points, further k-points of its own for the field's response): 20 s on 16 vCPUs (AMD EPYC).", "Our DFT code, RPA@r²SCAN dielectric matrix at one q-point with its ground state (24 atoms, 2 k-points, 1,937 empty bands, 150 eV screening cutoff): 88 s on 16 vCPUs (Intel Xeon).", "Our DFT code, DD-RSH-CAM single point (24 atoms, 12 k-points): 2.0 min on 16 vCPUs (Intel Xeon).", "Our DFT code, r²SCAN single point (24 atoms, 24 k-points): 13 s on 4 vCPUs (Intel Xeon).", "Our DFT code, HSE06 single point (24 atoms, 12 k-points): 52 s on 16 vCPUs (AMD EPYC).", "Our DFT code, r²SCAN single point with band energies (24 atoms, 48 k-points, bands at 4 k-points): 10 s on 16 vCPUs (Intel Xeon).", "Our DFT code, r²SCAN DFPT Γ-point phonons, permittivity and Born charges with their ground state (24 atoms, 24 k-points, further k-points of its own for the field's response): 80 s on 16 vCPUs (Intel Xeon).", "pydefect, finite-size charge corrections, 50 runs: 2 to 3 s each on 4 vCPUs, summing to 2.1 min.", "Its runs, timed or not, include those on the perfect crystal, and the semilocal search for the defect's structures."]}}